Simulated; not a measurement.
{"formula": "NiCo3O8", "space_group": "R-3m", "property": "band gap and magnetic moments under pressure", "method": {"name": "r²SCAN+U+rVV10 (U = 2.4 eV on Ni and 2.3 eV on Co), from cells of slightly less and more volume with the shape and atoms relaxed, at 0 K", "program": "dft", "known_error": "In our tests of r²SCAN on nine mostly stiff crystals without moments, the gap's dE/d ln V was on average 1.0 eV from the measured one and its dE/dP 7 meV per GPa, though a soft crystal's error per GPa can be many times that, and those tests say nothing of a magnet's slopes."}, "notes": ["Its molecules, chains or layers are only weakly bound to one another, so the modulus, and any slope per GPa, is rough.", "The remaining notes are on the crystal's structure and ground state.", "In our tests on oxides, the gap in r²SCAN with a U missed measured ones by 0.5 eV on average, and was about as often too wide as too narrow.", "r²SCAN+U+rVV10 can choose the wrong magnetic order, or give one to a crystal that really has none."], "caution": "The crystal's structure or ground state is in some doubt; see the notes after the results.", "structure": {"cell": {"a": 5.595, "c": 13.104}, "sites": [["Ni", "3a", 0, 0, 0], ["Co", "9e", 0.5, 0, 0], ["O", "6c", 0, 0, 0.2627], ["O", "18h", 0.1657, 0.8343, 0.0712]], "relaxed_in": "r²SCAN+U+rVV10 (U = 2.4 eV on Ni and 2.3 eV on Co)", "starting_structure": "a calculated one from the Materials Project"}, "values": {"gap_slope_with_pressure_meV_per_GPa": -38.0, "gap_slope_with_log_volume_eV": 1.83, "least_direct_gap_slope_with_log_volume_eV": 3.44, "log_moment_slope_with_log_volume": 0.26, "hydrostatic_bulk_modulus_GPa": 48.1}, "ground_state": {"method": "r²SCAN+U+rVV10", "program": "dft", "energy_above_hull_meV_per_atom": 189, "band_gap_eV": 1.34, "magnetic_order": "antiferromagnetic"}, "notes_on_the_results": {"notes": ["With 2% less and more volume (steps of 0.02 in ln V), and the shape and atoms relaxed, in the same magnetic order, the pressure changes by +1.09 and −0.83 GPa, which is a bulk modulus of 48.1 GPa. Each 1% of volume changes a by 0.06% and c by 0.88%.", "The r²SCAN+U+rVV10 gap changes by −38 meV when squeezed and by +35 meV when stretched, so dE/d ln V is 1.83 eV and dE/dP is −38.0 meV per GPa.", "The least direct gap changes by −71 meV when squeezed and by +67 meV when stretched, so its dE/d ln V is 3.44 eV and its dE/dP is −71.7 meV per GPa.", "The integral of the spin density's size, which is 0.34 μB per atom, changes by −0.54% when squeezed and by +0.52% when stretched, so d ln m/d ln V is 0.26.", "The remaining notes are on the crystal's structure and ground state.", "In its magnetic order, a distortion strains the crystal by up to 0.4%, which is averaged out in the structure that is given."]}, "run_times": {"this_property": ["r²SCAN+U+rVV10 relaxation in a fixed cell, 7 runs (24 atoms, 192 k-points, spin-polarised): from 35 s (1 step) to 82 s (4 steps) on 16 vCPUs (AMD EPYC), summing to 6.7 min.", "r²SCAN+U+rVV10 single point with band energies, 3 runs (24 atoms, 192 k-points, spin-polarised): from 30 s (bands at 64 k-points) to 34 s (bands at 63 k-points) on 16 vCPUs (AMD EPYC), summing to 95 s.", "Together these used 2.2 vCPU-hours."]}}